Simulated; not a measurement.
{"formula": "NaFe(SO4)F", "space_group": "C2/c", "property": "dielectric response", "method": {"name": "r²SCAN+U (U = 2.5 eV on Fe) finite displacements for the vibrations and the Born charges, by forces and Berry phases, and HSE06 perturbation theory for the electronic permittivity, at 0 K, in its magnetic order", "program": "dft", "known_error": "In our tests of this method on magnetic insulators in which HSE06 gave a value, most of them with a U, the electronic permittivity was typically 5% from the measured one (12 crystals, whose mean errors reached 10%), and the static one typically 7% (15, many measured at room temperature, whose mean errors reached 21%)."}, "notes": ["Perturbation theory here doesn't take r²SCAN with spin, so the electronic permittivity is HSE06's, on the same structure.", "The indices and the reflectance, at normal incidence, hold well below the gap and above the vibrations, and the polarisability is by Clausius and Mossotti's relation. A single permittivity is a mean over directions, and the single index and the reflectance follow from the mean electronic permittivity. The principal indices are listed lowest first, and the birefringence is their spread.", "Tensors have x along a and y in the plane of a and b, and a Born tensor is that of the atom at its site's listed position, with a row for each direction of the field. An element's sites are numbered in the structure's order.", "The listed frequencies are harmonic, at Γ and transverse, with each degenerate set given once, and a negative one is imaginary. Stability away from Γ wasn't calculated.", "The remaining notes are on the crystal's structure and ground state.", "In our tests on oxides, the gap in r²SCAN with a U missed measured ones by 0.5 eV on average, and was about as often too wide as too narrow.", "r²SCAN+U can choose the wrong magnetic order, or give one to a crystal that really has none."], "caution": "Some of these results are doubtful; see the notes after them.", "structure": {"cell": {"a": 6.648, "b": 8.714, "c": 7.199, "beta": 113.34}, "sites": [["Na", "4e", 0, 0.3389, 0.25], ["Fe", "4a", 0, 0, 0], ["S", "4e", 0, 0.6814, 0.25], ["O", "8f", 0.1107, 0.2208, 0.6495], ["O", "8f", 0.1615, 0.419, 0.9031], ["F", "4e", 0, 0.0881, 0.25]], "relaxed_in": "r²SCAN+U (U = 2.5 eV on Fe)", "starting_structure": "a calculated one from the Materials Project"}, "values": {"static_permittivity": null, "electronic_permittivity": 2.48, "ionic_permittivity": null, "refractive_index": 1.57, "principal_refractive_indices": [1.553, 1.582, 1.585], "birefringence": 0.032, "reflectance_below_the_gap": 0.05, "electronic_polarisability_Å3_per_formula_unit": 7.54, "static_permittivity_tensor": null, "electronic_permittivity_tensor": [[2.43, 0, 0.04], [0, 2.51, 0], [0.04, 0, 2.48]], "born_charges_e": [{"site": "Na", "mean": 1.15, "tensor": [[1.2, 0, -0.04], [0, 1.18, 0], [-0.09, 0, 1.07]]}, {"site": "Fe", "mean": 2.38, "tensor": [[2.17, 0.33, -0.23], [0.35, 2.37, -0.03], [0.1, 0.08, 2.61]]}, {"site": "S", "mean": 3.59, "tensor": [[3.4, 0, 0.6], [0, 3.73, 0], [-0.14, 0, 3.65]]}, {"site": "O1", "mean": -1.48, "tensor": [[-1.44, 0.48, 0.27], [0.5, -1.68, -0.5], [0.37, -0.49, -1.33]]}, {"site": "O2", "mean": -1.51, "tensor": [[-1.47, -0.52, -0.66], [-0.45, -1.49, -0.55], [-0.48, -0.55, -1.55]]}, {"site": "F", "mean": -1.15, "tensor": [[-0.96, 0, 0.44], [0, -0.94, 0], [0.35, 0, -1.57]]}], "infrared_active_frequencies_cm-1": [-24, 106, 122, 136, 163, 174, 188, 193, 205, 223, 238, 249, 291, 404, 447, 486, 516, 593, 612, 622, 981, 1079, 1091, 1100], "permittivity_that_each_adds": null, "other_optical_frequencies_cm-1": [-26, 102, 114, 124, 154, 190, 204, 220, 226, 244, 336, 431, 472, 475, 614, 614, 620, 983, 1081, 1085, 1146], "highest_polar_longitudinal_frequency_cm-1": 1193}, "ground_state": {"method": "r²SCAN+U", "program": "dft", "energy_above_hull_meV_per_atom": 0, "magnetic_order": "antiferromagnetic"}, "notes_on_the_results": {"notes": ["The static permittivity is too unsure to count as a result. A polar vibration, at 24i cm⁻¹, is too near zero to tell whether the crystal would distort, since for such a vibration a real frequency under 28 cm⁻¹ can't be told from an imaginary one. From the electrons and the real vibrations alone, the static permittivity would be 6.05 along b, and from 5.31 to 7.13 in the plane of a and c, with a mean of 6.16. That leaves out a polar vibration that came out imaginary or at zero, so a real crystal's value may be far higher for a field along that vibration's dipole.", "The lowest optical vibration's kinetic energy is 77% Na and 16% O, and the highest one's 55% O and 44% S.", "The structure's symmetry forbids piezoelectricity.", "For comparison, the crystal was relaxed again and calculated wholly in PBEsol, with a U of 3.5 eV on Fe. Its volume there is 0.4% larger. Its gap on the k-mesh is then 3.44 eV. That gives a mean electronic permittivity of 2.71 and no firm static one, with the lowest vibration at 25i cm⁻¹. That relaxation, and any run in PBEsol with phonons or Berry phases, count in this record's times, but not in its values."]}, "run_times": {"this_property": ["r²SCAN+U finite-difference Γ-point phonons with their ground state (32 atoms, 24 k-points, spin-polarised): 8.5 min on 16 vCPUs (AMD EPYC).", "r²SCAN+U single point with Berry-phase polarisation, 25 runs (32 atoms, 48 k-points, spin-polarised): 12 to 53 s each on 16 vCPUs (AMD EPYC), summing to 16 min.", "HSE06 single point (32 atoms, 8 k-points, spin-polarised): 5.0 min on 16 vCPUs (AMD EPYC).", "HSE06 DFPT permittivity and Born charges with their ground state (32 atoms, 8 k-points, further k-points of its own for the field's response, spin-polarised): 4.2 min on 32 vCPUs (AMD EPYC).", "PBEsol+U single point, 2 runs (32 atoms, 24 k-points, spin-polarised): 18 to 20 s each on 4 vCPUs (AMD EPYC).", "PBEsol+U single point (32 atoms, 120 k-points, spin-polarised): 21 s on 16 vCPUs (AMD EPYC).", "PBEsol+U search for the lowest filling of the orbitals (32 atoms, 8 k-points, spin-polarised, light settings): 60 s on 4 vCPUs (AMD EPYC).", "PBEsol+U relaxation (32 atoms, 24 k-points, spin-polarised, 6 steps): 21 s on 16 vCPUs (AMD EPYC).", "PBEsol+U single point with band energies, 2 runs (32 atoms, 120 k-points, spin-polarised): 23 s (bands at 10 k-points) and 60 s (bands at 87 k-points) on 16 vCPUs.", "PBEsol+U DFPT Γ-point phonons, permittivity and Born charges with their ground state (32 atoms, 24 k-points, further k-points of its own for the field's response, spin-polarised): 6.7 min on 16 vCPUs (Intel Xeon).", "Together these used 13 vCPU-hours."]}}